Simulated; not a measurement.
{"formula": "TiO2", "space_group": "P2_1/c", "property": "band gap under pressure", "method": {"name": "r²SCAN, from cells of slightly less and more volume with the shape and atoms relaxed, at 0 K", "program": "dft", "known_error": "In our tests of r²SCAN on nine mostly stiff crystals without moments, the gap's dE/d ln V was on average 1.0 eV from the measured one and its dE/dP 7 meV per GPa, though a soft crystal's error per GPa can be many times that."}, "notes": ["The remaining notes are on the crystal's structure and ground state.", "The gap in r²SCAN is typically 20 to 30% too narrow, by our tests."], "caution": "Some of these results are doubtful; see the notes after them.", "structure": {"cell": {"a": 4.804, "b": 4.866, "c": 5.04, "beta": 99.87}, "sites": [["Ti", "4e", 0.223, 0.0545, 0.2855], ["O", "4e", 0.0537, 0.742, 0.5366], ["O", "4e", 0.4365, 0.1777, 0.6477]], "relaxed_in": "r²SCAN", "starting_structure": "a calculated one from the Materials Project"}, "values": {"gap_slope_with_pressure_meV_per_GPa": null, "gap_slope_with_log_volume_eV": null, "least_direct_gap_slope_with_log_volume_eV": null, "hydrostatic_bulk_modulus_GPa": 177}, "measured": ["Measured: bulk modulus 290 GPa (powder, high-pressure X-ray diffraction)."], "ground_state": {"method": "r²SCAN", "program": "dft", "energy_above_hull_meV_per_atom": 41, "band_gap_eV": 2.7, "magnetic_order": "none"}, "notes_on_the_results": {"notes": ["With 2% less and more volume (steps of 0.02 in ln V), and the shape and atoms relaxed, the pressure changes by +3.93 and −3.15 GPa, which is a bulk modulus of 177 GPa. Each 1% of volume changes a by 0.38%, b by 0.16% and c by 0.49%, and the angles too.", "The r²SCAN gap changes by −44 meV when squeezed and by +56 meV when stretched. Those make no single slope. The squeezed side alone gives a dE/d ln V of 2.22 eV and the stretched side 2.79, and neither counts as a result.", "The least direct gap changes by −70 meV when squeezed and by +21 meV when stretched. Those make no single slope. The squeezed side alone gives a dE/d ln V of 3.48 eV and the stretched side 1.07, and neither counts as a result.", "The remaining notes are on the crystal's structure and ground state.", "The crystal lies 41 meV per atom above another structure of this formula, a measured one (COD 7206075) in space group I4_1/amd."]}, "run_times": {"this_property": ["r²SCAN relaxation in a fixed cell, 9 runs (12 atoms, 320 k-points): from 7 s (1 step) to 15 s (5 steps) on 16 vCPUs (AMD EPYC), summing to 1.9 min.", "r²SCAN single point with band energies, 3 runs (12 atoms, 90 k-points): from 8 s (bands at 80 k-points) to 9 s (bands at 90 k-points) on 4 vCPUs (AMD EPYC), summing to 25 s.", "Together these used 33 vCPU-minutes."]}}